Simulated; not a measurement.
{"formula": "GaAs", "space_group": "F-43m", "property": "orbital make-up of the electronic states", "method": {"name": "r²SCAN, with Löwdin's projections of the states", "program": "our DFT code", "known_error": "In our tests on 61 crystals, our DFT code and VASP agreed within 0.05 eV on a centre and 1 point on a share nine times in ten, but another choice of orbitals often changes a share by 10 to 60% of itself, and typically moves a centre by 0.1 eV, or by 0.3 for an early metal's d and 0.7 for a metal's p."}, "notes": ["Our DFT code projects the states on free atoms' orbitals, made orthogonal by Löwdin's method, and our own script averages over energy, so counts and shares are approximate.", "A shell's centre is the mean energy of the middle 80% of its filled states, over all its element's atoms, and its marks are the means around their 10% and 90% points. Its count includes its share of the bonds, so a formally empty shell has one too.", "Energies are from the valence-band top, and states are counted down to −17 eV. A shell may have gaps between its marks, so its centre is a mean and needn't be a level. Weight in a distant band can pull a mark far out, and the centre too.", "The shares of the highest filled and the lowest empty state are means over any states that are degenerate with them. Those within 0.3 eV can differ, since a flatter band nearby can outweigh that state.", "The rest of the states lies in shells that aren't named, such as most elements' outer s, or in no orbital, as between the atoms."], "caution": "Some of these results are doubtful; see the notes after them.", "values": {"filled_shells": {"Ga 4s": {"electrons_per_atom": 1.1, "centre_eV": -6.99, "lower_mark_eV": -11.9, "upper_mark_eV": -3.7}, "Ga 4p": {"electrons_per_atom": 1.8, "centre_eV": null, "lower_mark_eV": null, "upper_mark_eV": -1.4}, "As 4s": {"electrons_per_atom": 1.4, "centre_eV": -11.02, "lower_mark_eV": -12.7, "upper_mark_eV": -6.7}, "As 4p": {"electrons_per_atom": 3.6, "centre_eV": -3.07, "lower_mark_eV": -6.5, "upper_mark_eV": -1.1}}, "shares_within_0.3_eV_of_the_valence_band_top_percent": {"As 4p": 83, "Ga 4p": 15, "the rest": 2}, "shares_within_0.3_eV_of_the_conduction_band_bottom_percent": {"Ga 4s": 53, "As 4s": 35, "As 4p": 9, "Ga 4p": 2, "the rest": 1}, "shares_of_the_highest_filled_state_percent": {"As 4p": 86, "Ga 4p": 12, "the rest": 2}, "shares_of_the_lowest_empty_state_percent": {"Ga 4s": 60, "As 4s": 40, "the rest": 1}}, "structure": {"cell": {"a": 5.666}, "sites": [["Ga", "4a", 0, 0, 0], ["As", "4c", 0.25, 0.25, 0.25]], "relaxed_in": "r²SCAN", "starting_structure": "a measured one from the Crystallography Open Database"}, "ground_state": {"method": "r²SCAN", "program": "our DFT code", "energy_above_hull_meV_per_atom": 0, "magnetic_order": "none"}, "notes_on_the_results": {"notes": ["Part of Ga 4p lies far down, among the s bands, which pull its lower mark down to −11.4 eV, and can pull its centre too, which comes out at −4.50 eV, so neither is given as a value.", "At the conduction-band bottom the band is so light that few k-points lie near it, so the shares within 0.3 eV of it may be off by 10 points.", "The remaining notes are on the crystal's structure and ground state.", "At its size, the gap in r²SCAN is typically 20 to 40% too narrow, by our tests, and can be under half the real one."]}, "run_times": {"this_property": ["Our DFT code, r²SCAN single point with density of states (2 atoms, 9×9×9 k-mesh, 17×17×17 k-mesh for the density of states): 3 s on 4 vCPUs (AMD EPYC)."]}}